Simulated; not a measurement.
{"formula": "ZnCl2", "space_group": "I-42d", "property": "Seebeck coefficient against doping and temperature", "of": {"carriers": "holes"}, "method": {"name": "Boltzmann equation at a constant relaxation time, on HSE06's bands with spin–orbit coupling, as our own script fitted them to its levels and r²SCAN's", "program": "The DFT code and BoltzTraP2 26.3.1", "known_error": "In our only tests with gaps over 1 eV in r²SCAN, on three oxides and TiCoSb, whose gaps reach 2.2 eV, it fell short of all 14 measured coefficients, typically by a third."}, "notes": ["BoltzTraP2 interpolated the bands from 99 k-points that symmetry leaves distinct, and misses further points near the edges by about 1 meV.", "Each mass is that of one parabolic band with as many holes and the same conductivity or Seebeck coefficient.", "The values without an axis are for grains of all orientations side by side.", "While one sign of carrier conducts, the coefficient depends on how the relaxation time changes with energy, and not on its length. The second set of values has scattering in proportion to the density of states, which in doped crystals missed measurements by more, nearly always falling short, and sometimes had the wrong sign.", "Doping only moves the Fermi level in the static crystal's bands, which is crude at 10²¹ per cm³. Phonon drag and polarons are left out, and whether the crystal can be so doped or so heated isn't calculated.", "The remaining notes are on the crystal's structure and ground state.", "The gap of a halide in r²SCAN+rVV10 is typically 25 to 35% too narrow, by our tests."], "caution": "Some of these results are doubtful; see the notes after them.", "values": {"net_doping_per_cm3": [1e+18, 1e+19, 1e+20, 1e+21], "seebeck_coefficient_microvolt_per_K": {"300 K": [654, 457, 267, 118], "600 K": [770, 572, 376, 193], "900 K": [823, 624, 427, 234]}, "seebeck_coefficient_with_scattering_by_density_of_states_microvolt_per_K": {"300 K": [552, 357, 180, 61], "600 K": [680, 482, 288, 122], "900 K": [746, 548, 352, 168]}, "seebeck_coefficient_by_axis_microvolt_per_K": {"a": {"300 K": [655, 457, 267, 117], "600 K": [768, 570, 373, 191], "900 K": [820, 622, 424, 232]}, "c": {"300 K": [654, 457, 269, 120], "600 K": [774, 576, 380, 198], "900 K": [827, 629, 431, 238]}}, "conductivity_over_relaxation_time_1e18_per_ohm_m_s": {"300 K": [0.013, 0.13, 1.3, 12], "600 K": [0.012, 0.12, 1.2, 12], "900 K": [0.011, 0.11, 1.1, 10]}, "conductivity_over_relaxation_time_by_axis_1e18_per_ohm_m_s": {"a": {"300 K": [0.013, 0.13, 1.3, 12], "600 K": [0.012, 0.12, 1.2, 11], "900 K": [0.01, 0.1, 1.0, 9.8]}, "c": {"300 K": [0.014, 0.14, 1.4, 13], "600 K": [0.013, 0.13, 1.3, 12], "900 K": [0.011, 0.11, 1.1, 11]}}, "fermi_level_below_the_valence_band_top_eV": {"300 K": [-0.12, -0.06, 0.0, 0.1], "600 K": [-0.31, -0.19, -0.07, 0.07], "900 K": [-0.54, -0.36, -0.18, 0.02]}, "conductivity_mass_in_electron_masses": {"300 K": [2.1, 2.1, 2.1, 2.3], "600 K": [2.3, 2.3, 2.3, 2.4], "900 K": [2.7, 2.7, 2.7, 2.8]}, "seebeck_mass_in_electron_masses": {"300 K": [3.5, 3.5, 3.6, 4.4], "600 K": [4.3, 4.3, 4.3, 4.5], "900 K": [4.3, 4.3, 4.3, 4.3]}, "highest_power_factor_over_relaxation_time_1e10_W_per_m_K2_s": {"300 K": 17, "600 K": 43, "900 K": 56}, "doping_at_that_power_factor_per_cm3": {"300 K": 1e+21, "600 K": 1e+21, "900 K": 1e+21}, "seebeck_coefficient_at_that_power_factor_microvolt_per_K": {"300 K": 118, "600 K": 193, "900 K": 234}, "gap_of_these_bands_eV": 5.55}, "structure": {"cell": {"a": 5.287, "c": 10.303}, "sites": [["Zn", "4a", 0, 0, 0], ["Cl", "8d", 0.2503, 0.25, 0.125]], "relaxed_in": "r²SCAN+rVV10", "starting_structure": "a calculated one from the Materials Project"}, "ground_state": {"method": "r²SCAN+rVV10", "program": "dft", "energy_above_hull_meV_per_atom": 0, "magnetic_order": "none"}, "notes_on_the_results": {"notes": ["The bands are r²SCAN's, corrected by a fit to HSE06's own levels at 56 k-points. Near the edges the fit misses a point that is left out of it by about 2 meV, on average.", "The bands have a gap of 5.55 eV, against a gap of 4.64 eV in r²SCAN with spin–orbit coupling.", "Within 0.3 eV of their top, the valence bands have maxima at Γ (one valley), at Γ (one valley, 0.02 eV lower) and at Γ (one valley, 0.13 eV lower).", "The highest power factor is sought among the dopings of 10¹⁷ to 10²¹ per cm³ that give the coefficient the carriers' own sign, and leave the Fermi level within 0.5 eV of the gap. At 300, 600 and 900 K it is still rising at one of those limits."]}, "run_times": {"this_property": ["r²SCAN single point, 2 runs (6 atoms): 5 s (75 k-points) and 5 s (245 k-points) on 4 vCPUs (AMD EPYC).", "r²SCAN single point with band energies, 2 runs (6 atoms, 75 k-points): 5 s (bands at 55 k-points) and 5 s (bands at 3 k-points) on 4 vCPUs (AMD EPYC).", "r²SCAN+SOC single point with band energies, 3 runs (6 atoms, 75 k-points): from 11 s (bands at 8 k-points) to 18 s (bands at 30 k-points) on 4 vCPUs (AMD EPYC), summing to 42 s.", "r²SCAN+SOC single point with band energies (6 atoms, 75 k-points, bands at 74 k-points): 12 s on 16 vCPUs (AMD EPYC).", "Gaussian-process model of a hybrid's correction to the bands, 3 runs: 1 to 2 s each on 4 vCPUs, summing to 4 s.", "HSE06+SOC single point with band energies, 2 runs (6 atoms, 32 k-points, light settings): 57 s (bands at 20 k-points) and 93 s (bands at 28 k-points) on 16 vCPUs (AMD EPYC).", "BoltzTraP2, band interpolation and Boltzmann transport (6 atoms, 16 bands, 99 irreducible k-points): 7 s on 4 vCPUs (Intel Xeon).", "BoltzTraP2, band interpolation and search for valleys (6 atoms, 16 bands, 99 irreducible k-points): 3 s on 4 vCPUs (Intel Xeon).", "Together these used 48 vCPU-minutes."]}}